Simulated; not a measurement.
{"formula": "Y4AsP3", "space_group": "Cmmm", "property": "plasma frequency and Fermi velocity", "method": {"name": "r²SCAN", "program": "The DFT code and BoltzTraP2 26.3.1", "known_error": "In our tests on 28 metals, its plasma frequencies missed the measured ones by 13% in the median and were mostly too high, most of all in the magnets Fe and FeSn, at 1.7 and 2.6 times the measured."}, "notes": ["BoltzTraP2 interpolated the bands from 9826 irreducible k-points. The sums over the Fermi surface are at 300 K, without spin–orbit coupling. The plasma frequency is Drude's, unscreened. All electrons are taken to have one mean free path λ, which isn't calculated. Correlations that make electrons heavier are left out."], "values": {"plasma_frequency_eV": 1.55, "rms_fermi_velocity_1e5_m_per_s": 5.39, "resistivity_times_mean_free_path_1e-16_ohm_m2": 115, "lowest_plasma_frequency_eV": 1.48, "highest_plasma_frequency_eV": 1.68, "resistivity_times_mean_free_path_along_best_axis_1e-16_ohm_m2": 101, "resistivity_times_mean_free_path_along_worst_axis_1e-16_ohm_m2": 125}, "structure": {"cell": {"a": 8.088, "b": 11.437, "c": 4.043}, "sites": [["Y", "4g", 0.2461, 0, 0], ["Y", "4j", 0, 0.2481, 0.5], ["As", "2c", 0.5, 0, 0.5], ["P", "2d", 0, 0, 0.5], ["P", "4e", 0.25, 0.25, 0]], "relaxed_in": "r²SCAN", "starting_structure": "a calculated one from the Alexandria database"}, "ground_state": {"method": "r²SCAN", "program": "dft", "energy_above_hull_meV_per_atom": 4, "magnetic_order": "none"}, "notes_on_the_results": {"notes": ["The plasma frequency is 1.68 eV along b, 1.48 along a and 1.48 along c, with a root mean square of 1.55. On their own k-mesh, these sums have 0.074 states per eV and atom at the Fermi level.", "The resistivity times λ is 101 × 10⁻¹⁶ Ω m² along b, 124 along a and 125 along c, with a harmonic mean of 115."]}, "run_times": {"this_property": ["r²SCAN single point with band energies (8 atoms, 240 k-points, bands at 74 k-points): 16 s on 4 vCPUs (AMD EPYC).", "r²SCAN single point with band energies, 14 runs (8 atoms, 240 k-points): from 9 s (bands at 185 k-points) to 38 s (bands at 2,456 k-points) on 16 vCPUs (AMD EPYC), summing to 4.9 min.", "BoltzTraP2, band interpolation and Boltzmann transport, 4 runs (8 atoms, 5 bands): from 3 s (74 irreducible k-points) to 9 s (1,233 irreducible k-points) on 4 vCPUs (Intel Xeon), summing to 19 s.", "BoltzTraP2, band interpolation and Boltzmann transport, 2 runs (8 atoms, 5 bands): 50 s (3,456 irreducible k-points) and 8.0 min (9,826 irreducible k-points) on 32 vCPUs (AMD EPYC).", "Together these used 6.1 vCPU-hours."]}}